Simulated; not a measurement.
{"formula": "VCr5Mn6", "space_group": "Cmmm", "property": "relaxed structure and formation energy", "method": {"name": "r²SCAN", "program": "dft", "known_error": "On magnetic metals in our tests, it missed measured formation enthalpies by 0.08 eV per atom and volumes by 2% on average. Its competing phases and elements may have used any of our builds. Put on one zero, their energies agreed within 0.13 meV per atom in nine of ten, but about one magnetic run in fifty ended in another state."}, "notes": ["A learned potential took the relaxation's first steps, and DFT finished it. No distortion of lower symmetry was looked for, except any that an order of spins or orbitals brings, so the crystal may be unstable against one.", "The hull is built from a list of measured and predicted phases of these elements, in the same method. Most of those were relaxed by a learned potential and then loosely by DFT, which in a few left the potential's cell as it was.", "In our tests the cohesive energies of 22 transition metals missed by 0.4 eV per atom on average, and a compound carries its elements' errors in proportion.", "The states at the Fermi level are averaged over about 0.1 eV.", "A label such as Cr1 counts that element's sites, in the structure's order.", "The formation energy is relative to bcc V, antiferromagnetic bcc Cr and antiferromagnetic δ-Mn (lower in r²SCAN than its usual form).", "Our list of phases has no other structure of this formula, so none was compared.", "r²SCAN puts the magnetic metals Cr, Fe and Co too low in energy beside many of their compounds, so one that has been made can seem unstable, most of all where that element is among its competing phases. In our tests, the formation energies of CoSb, Co₂P, Zr₂Co, HfCo₂, FeGe, FeSi and Cr₃Si lay about 0.1 to 0.2 eV per atom above measured ones, but those of Pt's alloys with Cr or Fe (CrPt₃, FePt, FePt₃ and Fe₃Pt) lay about as far below.", "r²SCAN can give a metal moments that are too large, or that the real one lacks, and can choose the wrong order.", "r²SCAN's large moments on Cr or Mn made several metals' volumes over 5% too large in our tests."], "values": {"formation_energy_eV_per_atom": -0.039, "energy_above_hull_meV_per_atom": 2, "cohesive_energy_eV_per_atom": 3.5, "band_gap_eV": 0.0, "states_at_fermi_level_per_eV_per_atom": 0.52, "unenhanced_sommerfeld_coefficient_mJ_per_K2_per_mol_of_atoms": 1.22, "density_g_per_cm3": 6.32, "volume_Å3_per_atom": 14.01, "magnetic_order": "ferrimagnetic", "kind_of_order_is_decided_in_this_method": true, "net_moment_μB_per_formula_unit": 4.18, "dimensions_of_bonding": 3, "is_polar": false, "nearest_neighbours_Å": {"Cr–Mn": 2.62, "V–Mn": 2.62}, "neighbours": {"V": "8 Mn at 2.62 Å and 6 Cr at 3.05 Å", "Cr1": "8 Mn (4 at 2.62 and 4 at 2.64 Å), 4 Cr at 3.03 Å and 2 V at 3.05 Å", "Cr2": "8 Mn (2 at 2.62, 4 at 2.63 and 2 at 2.64 Å), 4 Cr (2 at 3.01 and 2 at 3.05 Å) and 2 V at 3.05 Å", "Cr3": "8 Mn (4 at 2.63 and 4 at 2.64 Å) and 6 Cr (4 at 3.03 and 2 at 3.05 Å)", "Mn1": "2 V at 2.62 Å, 6 Cr at 2.64 Å and 6 Mn (5 at 3.02 and 1 at 3.08 Å)", "Mn2": "1 V at 2.62 Å, 7 Cr (2 at 2.62, 4 at 2.63 and 1 at 2.64 Å) and 6 Mn at 3.02 to 3.06 Å"}, "lowest_mixture_of_other_formulas": [{"formula": "Cr", "share_of_atoms": 0.417}, {"formula": "Mn", "share_of_atoms": 0.333}, {"formula": "VMn2", "space_group": "I4/mmm", "share_of_atoms": 0.25, "formation_energy_eV_per_atom": -0.161, "structure_is_by_analogy": true}], "energy_above_that_mixture_meV_per_atom": 2}, "structure": {"cell": {"a": 4.289, "b": 12.87, "c": 6.093}, "sites": [["V", "2a", 0, 0, 0], ["Cr", "2d", 0, 0, 0.5], ["Cr", "4i", 0, 0.3319, 0], ["Cr", "4j", 0, 0.3333, 0.5], ["Mn", "4l", 0, 0.5, 0.2476], ["Mn", "8n", 0, 0.1657, 0.2488]], "relaxed_in": "r²SCAN", "before_relaxation": {"source": "a calculated one from the Alexandria database", "space_group": "Cmmm", "cell": {"a": 4.005, "b": 12.031, "c": 5.647}, "sites": [["V", "2a", 0, 0, 0], ["Cr", "2d", 0, 0, 0.5], ["Cr", "4i", 0, 0.3312, 0], ["Cr", "4j", 0, 0.3322, 0.5], ["Mn", "4l", 0, 0.5, 0.2505], ["Mn", "8n", 0, 0.1658, 0.2502]]}}, "run_times": {"relaxation_and_ground_state": ["The learned potential PET-OMat, first guess at the structure, which DFT may not use (12 atoms): 21 s on 4 vCPUs (AMD EPYC).", "r²SCAN single point, 2 runs (12 atoms, spin-polarised): 76 s (72 k-points) and 2.7 min (216 k-points, light settings) on 4 vCPUs.", "r²SCAN relaxation, 6 runs (spin-polarised): from 13 s (12 atoms, 216 k-points, 4 steps) to 1.8 min (12 atoms, 216 k-points, 16 steps) on 16 vCPUs, summing to 4.8 min.", "r²SCAN single point, 48 runs (12 atoms, spin-polarised, light settings): from 21 s to 79 s (both of those: 192 k-points) on 4 vCPUs, summing to 32 min.", "r²SCAN single point, 26 runs (spin-polarised): from 6 s to 68 s (both of those: 12 atoms, 192 k-points, light settings) on 16 vCPUs, summing to 9.9 min.", "r²SCAN single point with band energies (12 atoms, 540 k-points, bands at 238 k-points, spin-polarised): 26 s on 16 vCPUs (AMD EPYC).", "Together these used 6.5 vCPU-hours."]}}